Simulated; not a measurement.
{"formula": "MnScInS4", "space_group": "Imma", "property": "lattice thermal conductivity", "of": {"temperature_K": 600}, "method": {"name": "the phonons' Boltzmann equation with three-phonon, four-phonon and isotope scattering but none by electrons or spins, and wave-like tunnelling between branches, on forces from r²SCAN", "program": "The DFT code, phono3py 4.13 and FourPhonon 1.3, with our own scripts for the force constants", "known_error": "In our test of r²SCAN near 300 K on 7 crystals with such strongly damped phonons, it was typically a factor of 1.4 from the measured value, and mostly too low. None of those was a metal or a magnet, or held hydrogen."}, "notes": ["The crystal is taken as perfectly ordered, and any mixing of its elements on one kind of site, as in a solid solution, would usually lower the conductivity, and greatly if their masses differ widely.", "The conductivity is a mean over directions, for the perfect lattice as it is at 0 K, whether or not that survives to this temperature.", "The force constants were fitted to the forces in 50 randomly displaced supercells, without the long-range forces of Born charges, which need a gap.", "The forces are those of the antiferromagnetic state that was calculated, at 0 K. Heat that the spins carry is left out, and so is their scattering of phonons. That scattering would lower the lattice's part, above all where the spins are disordered.", "In r²SCAN the crystal has no gap, or one of under 0.1 eV. Heat that electrons carry, which is most of a good metal's, is left out, and so is their scattering of phonons. In our test, InAs, InSb and black phosphorus, whose calculated gaps are under 0.1 eV, came within 13% of their measured conductivities. Cu, TiC and θ-TaN came within 15% of the lattice's part in published calculations that have that scattering, but W was 4 times as high. Al was about 2 to 3.5 times as high as published even without it. TiN, HfN, TaC and NbC, which were checked for their high values, were 4 to 9 times as high as published lattice parts.", "The strongest bonds set the cubic forces' share, which says little of a loosely held atom.", "The carriers' medians are weighted by the heat that each mode carries, and that of the free path needn't be the product of the other two. These medians follow whichever modes still carry the heat, so more scattering can raise them.", "Branches are counted from the lowest at each wavevector.", "The phonons' mesh has 490 wavevectors, and a listed mode's share of the heat is that of all its equivalent wavevectors together. The modes nearest Γ also stand for the longer waves that the mesh misses, so their shares, and those of the lowest frequencies, depend on the mesh. The four-phonon rates are sampled at random, so the lifetime and share of a mode that is scattered mostly that way can be far off.", "Tunnelling between branches is in the conductivity, and is left out of the shares of the heat and of the medians.", "An element's sites are numbered in the order in which the structure lists them.", "The heat capacity and the diffusivity too are the vibrations' alone.", "The supercells' electrons are smeared by 0.2 eV, which weakens any anomaly that comes from the Fermi surface.", "Wavevectors q are in the reciprocal axes of the conventional cell.", "The remaining notes are on the crystal's structure and ground state.", "r²SCAN can give a metal moments that are too large, or that the real one lacks, and can choose the wrong order."], "caution": "Some of these results are doubtful; see the notes after them.", "structure": {"cell": {"a": 7.502, "b": 7.579, "c": 10.731}, "sites": [["Mn", "4c", 0.25, 0.25, 0.25], ["Sc", "4a", 0, 0, 0], ["In", "4e", 0, 0.25, 0.6342], ["S", "8h", 0, 0.0216, 0.2397], ["S", "8i", 0.2352, 0.25, 0.0067]], "relaxed_in": "r²SCAN", "starting_structure": "a calculated one from the Alexandria database"}, "values": {"conductivity_W_per_m_K": 2.6, "conductivity_by_axis_W_per_m_K": {"a": 2.5, "b": 2.9, "c": 2.5}, "isotopically_pure_conductivity_W_per_m_K": 2.6, "conductivity_in_100_nm_grains_W_per_m_K": 1.7, "conductivity_by_axis_within_one_100_nm_grain_W_per_m_K": {"a": 1.6, "b": 1.9, "c": 1.6}, "frequency_below_which_heat_is_carried_in_100_nm_grains_cm-1": {"50%": 50, "90%": 146}, "percent_of_heat_by_the_lowest_three_branches_in_100_nm_grains": 73, "lattice_thermal_diffusivity_mm2_per_s": 1.4, "isochoric_heat_capacity_MJ_per_m3_K": 1.86, "heat_carriers": {"median_free_path_nm": 53, "median_speed_km_per_s": 2.8, "median_lifetime_ps": 15, "percent_of_heat_capacity_that_carries_half_the_heat": 0.31}, "frequency_below_which_heat_is_carried_cm-1": {"50%": 37, "90%": 117}, "percent_of_heat_by_frequency_cm-1": {"0 to 20": 17, "20 to 40": 38, "40 to 60": 25, "60 to 80": 6, "80 to 100": 2, "100 to 120": 3, "120 to 140": 3, "140 to 160": 1, "160 to 180": 1, "over 180": 4}, "percent_of_heat_by_branch": {"1": 23, "2": 39, "3": 21, "4": 1, "5": 1, "6": 0, "7 to 42": 14}, "modes_that_carry_the_most_heat": [{"branch": 2, "at": "q = (1/7, 0, 0)", "equivalent_wavevectors": 2, "frequency_cm-1": 20, "speed_km_per_s": 3.0, "lifetime_ps": 110, "percent_of_heat": 4.6}, {"branch": 3, "at": "q = (1/7, 0, 0)", "equivalent_wavevectors": 2, "frequency_cm-1": 35, "speed_km_per_s": 5.4, "lifetime_ps": 34, "percent_of_heat": 4.5}, {"branch": 2, "at": "q = (1/7, 1/7, 1/5)", "equivalent_wavevectors": 8, "frequency_cm-1": 34, "speed_km_per_s": 2.9, "lifetime_ps": 38, "percent_of_heat": 4.4}, {"branch": 3, "at": "q = (0, 1/7, 0)", "equivalent_wavevectors": 2, "frequency_cm-1": 36, "speed_km_per_s": 5.6, "lifetime_ps": 31, "percent_of_heat": 4.3}, {"branch": 1, "at": "q = (0, 0, 1/5)", "equivalent_wavevectors": 2, "frequency_cm-1": 19, "speed_km_per_s": 2.9, "lifetime_ps": 110, "percent_of_heat": 4.0}, {"branch": 2, "at": "q = (1/7, 1/7, 0)", "equivalent_wavevectors": 4, "frequency_cm-1": 28, "speed_km_per_s": 2.9, "lifetime_ps": 57, "percent_of_heat": 3.7}, {"branch": 2, "at": "q = (0, 0, 1/5)", "equivalent_wavevectors": 2, "frequency_cm-1": 19, "speed_km_per_s": 3.0, "lifetime_ps": 89, "percent_of_heat": 3.5}, {"branch": 2, "at": "q = (0, 1/7, 0)", "equivalent_wavevectors": 2, "frequency_cm-1": 20, "speed_km_per_s": 3.1, "lifetime_ps": 81, "percent_of_heat": 3.4}], "heat_capacity_weighted_anharmonic_linewidth_percent_of_frequency": 5.4, "cubic_forces_at_classical_thermal_displacements_percent_of_harmonic": 29, "four_phonon_percent_of_heat_carrying_phonons_scattering": 16, "tunnelling_percent_of_conductivity": 13}, "ground_state": {"method": "r²SCAN", "program": "dft", "energy_above_hull_meV_per_atom": 27, "magnetic_order": "antiferromagnetic"}, "notes_on_the_results": {"notes": ["The conductivity would be 16% higher without four-phonon scattering, and unchanged in the relaxation-time approximation.", "Our own correction for the longest sound waves, which phono3py's mesh samples poorly, gives 17% of the conductivity.", "The grains' walls are taken to scatter every phonon. The conductivity in grains includes 0.33 W/(m K) of tunnelling, which was calculated again with the walls' scattering added to the modes' widths. The values by axis within one grain include tunnelling.", "Tunnelling isn't calculated again for the mean values without four-phonon scattering and with one isotope of each element, but is held at 0.33 W/(m K).", "By the fitted force constants, the lowest optical mode at Γ is 68 cm⁻¹, with 40% of its kinetic energy on Mn, 33% on In and 27% on S (14% on S1 and 13% on S2); and the lowest mode of the waves that double the cell, at q = (1/2, 0, 1/2), is 49 cm⁻¹, with 36% of its kinetic energy on S (19% on S1 and 18% on S2), 28% on In, 19% on Sc and 17% on Mn. A mode can be low because its atoms are heavy, so these shares needn't show which atom is held most loosely.", "At 600 K its phonons are strongly damped. Heat then also shifts their frequencies, which is left out, and can change the value by a third or more.", "A separate calculation of its harmonic spectrum, by frozen waves, found no imaginary mode at its own wavevectors.", "The remaining notes are on the crystal's structure and ground state.", "The ground state's bands, in r²SCAN, touch or overlap only slightly, and that functional can close a real gap."]}, "run_times": {"this_property": ["Drawing of randomly displaced supercells: 2 s on 4 vCPUs (AMD EPYC).", "r²SCAN single point, 54 runs (spin-polarised): from 83 s (84 atoms, 12 k-points) to 6.2 min (140 atoms, 18 k-points) on 16 vCPUs, summing to 2.5 h.", "phono3py and FourPhonon, phonon Boltzmann transport with three-phonon scattering and randomly sampled four-phonon processes, after a fit of force constants to given forces (14 atoms, 490 three-phonon q-points): 4.5 min on 16 vCPUs (AMD EPYC).", "Together these used 42 vCPU-hours."]}}